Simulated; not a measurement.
{"formula": "MgRuIr6", "space_group": "P4/mmm", "property": "plasma frequency and Fermi velocity", "method": {"name": "r²SCAN", "program": "The DFT code and BoltzTraP2 26.3.1", "known_error": "In our tests on 28 metals, its plasma frequencies missed the measured ones by 13% in the median and were mostly too high, most of all in the magnets Fe and FeSn, at 1.7 and 2.6 times the measured."}, "notes": ["BoltzTraP2 interpolated the bands from 1092 irreducible k-points. The sums over the Fermi surface are at 300 K, without spin–orbit coupling. The plasma frequency is Drude's, unscreened. All electrons are taken to have one mean free path λ, which isn't calculated. Correlations that make electrons heavier are left out."], "structure": {"cell": {"a": 3.838, "c": 7.729}, "sites": [["Mg", "1a", 0, 0, 0], ["Ru", "1b", 0, 0, 0.5], ["Ir", "1c", 0.5, 0.5, 0], ["Ir", "1d", 0.5, 0.5, 0.5], ["Ir", "4i", 0, 0.5, 0.2575]], "relaxed_in": "r²SCAN", "starting_structure": "a calculated one from the Alexandria database"}, "values": {"plasma_frequency_eV": 5.64, "rms_fermi_velocity_1e5_m_per_s": 5.04, "resistivity_times_mean_free_path_1e-16_ohm_m2": 8.53, "lowest_plasma_frequency_eV": 4.32, "highest_plasma_frequency_eV": 6.19, "resistivity_times_mean_free_path_along_best_axis_1e-16_ohm_m2": 7.12, "resistivity_times_mean_free_path_along_worst_axis_1e-16_ohm_m2": 14.1}, "ground_state": {"method": "r²SCAN", "program": "dft", "energy_above_hull_meV_per_atom": 27, "magnetic_order": "none"}, "notes_on_the_results": {"notes": ["The plasma frequency is 6.19 eV in the ab plane and 4.32 along c, with a root mean square of 5.64. On their own k-mesh, these sums have 0.68 states per eV and atom at the Fermi level.", "The resistivity times λ is 7.12 × 10⁻¹⁶ Ω m² in the ab plane and 14.1 along c, with a harmonic mean of 8.53."]}, "run_times": {"this_property": ["r²SCAN single point with band energies, 2 runs (8 atoms, 384 k-points): 10 s (bands at 75 k-points) and 15 s (bands at 175 k-points) on 4 vCPUs (AMD EPYC).", "r²SCAN single point with band energies, 5 runs (8 atoms, 384 k-points): from 9 s (bands at 440 k-points) to 14 s (bands at 1,092 k-points) on 16 vCPUs (AMD EPYC), summing to 57 s.", "BoltzTraP2, band interpolation and Boltzmann transport, 4 runs (8 atoms, 9 bands): from 7 s (75 irreducible k-points) to 19 s (1,092 irreducible k-points) on 4 vCPUs (AMD EPYC), summing to 43 s.", "Together these used 20 vCPU-minutes."]}}